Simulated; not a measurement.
{"formula": "HgGa4P4Se", "space_group": "R3m", "property": "point defect", "of": {"defect": "Hg vacancy"}, "method": {"name": "r²SCAN supercell at one k-point, searched from several starting structures in PBEsol, corrected for its size, and set against HSE06's band edges", "program": "VASP 6.6.1, with our DFT code for the band edges and the permittivity, and pydefect 0.10.1 for the correction"}, "notes": ["Charges from +2 to −2 were calculated, in a supercell of 70 atoms whose images lie 10.3 Å apart. There, at one mean-value k-point, away from Γ, VASP relaxed 20 defect structures with PBEsol, and then, with r²SCAN, the best at each charge that the defect held. A relaxation stops, often at its first step in the second functional, once it is predicted to gain under 4 meV more in the first or 8 meV in the second, and that gain is counted. One that runs out of steps may have up to 50 meV left. The size correction (after Kumagai and Oba) uses a static permittivity of 12.9 to 14.5 by axis.", "At a charge of 0 or above, the vacancy's holes can bond the anions around it in many ways. So further starting structures brought those anions together, or moved one towards the empty site. The most promising new structures, if any, were also relaxed in r²SCAN, and count where it finds them clearly lower. A still lower one isn't ruled out.", "The remaining notes are on the crystal's structure and ground state.", "With spin–orbit coupling a gap in r²SCAN is usually too narrow, so it needn't be nearer the real one than the gap without."], "caution": "Some of these results are doubtful; see the notes after them.", "values": {"host_band_gap_eV": 1.63, "stable_charges": [0, -1, -2], "further_charges_may_be_stable": true, "transition_levels": [{"charges": "0/-1", "above_valence_band_eV": 0.08, "below_conduction_band_eV": 1.55}, {"charges": "-1/-2", "above_valence_band_eV": 0.21, "below_conduction_band_eV": 1.42, "kind": "shallow acceptor"}], "formation_energy_with_fermi_level_at_valence_band_top_eV": {"+1": 1.93, "0": 1.69, "-1": 1.77, "-2": 1.98}, "formation_energy_with_fermi_level_in_mid_gap_eV": 0.35, "growth_for_these_energies": {"favours_the_defect": "most", "chemical_potentials_from_elements_at_0_K_eV": {"Hg": 0.0}, "in_equilibrium_with": ["the phases into which the crystal would decompose, in its place", "elemental Hg"]}}, "structure": {"cell": {"a": 3.904, "c": 49.27}, "sites": [["Hg", "3a", 0, 0, 0], ["Ga", "3a", 0, 0, 0.1919], ["Ga", "3a", 0, 0, 0.398], ["Ga", "3a", 0, 0, 0.5885], ["Ga", "3a", 0, 0, 0.795], ["P", "3a", 0, 0, 0.0494], ["P", "3a", 0, 0, 0.2399], ["P", "3a", 0, 0, 0.4461], ["P", "3a", 0, 0, 0.843], ["Se", "3a", 0, 0, 0.6374]], "relaxed_in": "r²SCAN", "starting_structure": "a calculated one, made by putting other elements into a structure from the Materials Project or the Crystallography Open Database and relaxing it with the learned potential PET-OMat"}, "ground_state": {"method": "r²SCAN", "program": "our DFT code", "energy_above_hull_meV_per_atom": 29, "magnetic_order": "none"}, "notes_on_the_results": {"notes": ["Aligned by the mean electrostatic potential, HSE06's valence-band top lies 0.26 eV below r²SCAN's, and its conduction-band bottom 0.20 eV above r²SCAN's, whose gap is 1.18 eV with the supercell's settings. These values leave out spin–orbit coupling, which narrows the ground state's gap by 0.11 eV. Unless it is said below, a deep level stays put while those edges move, so its depth changes by that edge's shift.", "The level (−1/−2) is shallow: no deeper state of its hole was found by a search that began in PBEsol, and a hydrogen-like model with a calculated band mass of 0.76 free-electron masses binds it by roughly 0.21 eV. No positive state was found to be stable in the gap (though the crossing (+1/0) lies only 0.24 eV inside the valence band).", "At a charge of −2, its nearest P (at first 2.43 Å away) moves about 0.2 Å inwards, and its 3 nearest Se (at first 2.68 Å away) move about 0.3 Å inwards. At a charge of 0, one Se atom nearby moves 2.3 Å, into the empty site, and then has 1 P at 2.27 Å and 1 Hg at 2.76 Å.", "At a charge of +2 it or the atoms near it can rearrange, but the best such structure that was found misses being stable by 0.66 eV where it comes nearest: one Se atom nearby moves 2.3 Å, into the empty site, and then has 1 P at 2.31 Å and 1 Se at 2.48 Å.", "These energies put the crystal 29 meV per atom above its competing phases of other formulas, which is within the functional's error, so it is taken as level with them, which narrows the chemical potentials' range or fixes them.", "With the Fermi level at the valence-band top, Ga on Hg's site and a distant vacancy of Ga together cost 0.7 eV less, so there this vacancy may turn into such a pair.", "These numbers aren't settled, and are only for information. With the Fermi level at the valence-band top, the formation energy came out at 2.35 eV at a charge of +2.", "With the Fermi level less than 0.64 eV below the conduction-band bottom its energy is below zero, so it would form until it had pushed the Fermi level back.", "At a charge of +1, where it isn't stable, the last carriers may be the band's own, which only so small a cell holds near the defect. Only the nearest neighbours are listed, so longer bonds may be left out.", "The remaining notes are on the crystal's structure and ground state.", "Without spin–orbit coupling, a narrow gap in r²SCAN of a compound of Sb, Te, Hg or Tl can be too wide as well as too narrow."], "on_the_method": {"known_error": "This sort of defect wasn't checked systematically, but donors' levels deeper than 0.1 eV were 0.4 eV from measured ones on average, and anion vacancies' 0.6 eV; formation energies were 0.5 eV off for Schottky and Frenkel pairs, nearly all in halides, and a like calculation of neutral oxygen vacancies was 0.8 eV off."}}, "run_times": {"this_property": ["Our DFT code, r²SCAN single point (10 atoms, 49 k-points): 11 s on 4 vCPUs (AMD EPYC).", "Our DFT code, HSE06 single point with band energies (10 atoms, 100 k-points, bands at 2 k-points): 40 min on 16 vCPUs (AMD EPYC).", "Our DFT code, r²SCAN single point with band energies (10 atoms, 121 k-points, bands at 4 k-points): 13 s on 4 vCPUs (AMD EPYC).", "Our DFT code, r²SCAN DFPT Γ-point phonons, permittivity and Born charges with their ground state (10 atoms, 128 k-points, 1,024-point k-mesh for the density and further k-points of its own for the field's response): 2.3 min on 16 vCPUs (AMD EPYC).", "pydefect, finite-size charge corrections, 17 runs: 2 to 3 s each on 4 vCPUs (AMD EPYC), summing to 39 s.", "Its runs, timed or not, include those on the perfect crystal, and any on an element, but not those behind its hull of competing phases."]}}